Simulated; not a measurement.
{"formula": "Rb2BaSnO4", "space_group": "I-4", "property": "spin–orbit splittings at the band edges", "method": {"name": "r²SCAN with spin–orbit coupling", "program": "dft", "known_error": "In our tests on 11 semiconductors with no atom heavier than tellurium, r²SCAN's split-off energies were typically 5% under the measured ones (in Carrier and Wei, arXiv:cond-mat/0403409), while its gaps are usually too narrow, and its spin splittings have had only one test against measurement (Sakano et al., arXiv:1205.3005)."}, "notes": ["The bands, and so the gap, were made self-consistent with spin–orbit coupling, with no atom moved.", "Coordinates of k are in the reciprocal axes of the conventional cell.", "The remaining notes are on the crystal's structure and ground state.", "The gap in r²SCAN is typically 20 to 30% too narrow, by our tests."], "structure": {"cell": {"a": 6.432, "c": 8.854}, "sites": [["Rb", "2a", 0, 0, 0], ["Rb", "2c", 0, 0.5, 0.25], ["Ba", "2b", 0, 0, 0.5], ["Sn", "2d", 0, 0.5, 0.75], ["O", "8g", 0.1706, 0.2978, 0.6378]], "relaxed_in": "r²SCAN", "starting_structure": "a calculated one from the Alexandria database"}, "values": {"r²SCAN_gap_without_the_coupling_eV": 2.96, "r²SCAN_gap_with_the_coupling_eV": 2.94, "valence_top_at": "near k = (0.54, 0, 0.04)", "conduction_bottom_at": "Γ", "valence_spin_splitting_meV": 37, "conduction_spin_splitting_meV": 0, "conduction_spin_splitting_coefficient_α_eV_Å": "under 0.05"}, "ground_state": {"method": "r²SCAN", "program": "dft", "energy_above_hull_meV_per_atom": 90, "magnetic_order": "none"}, "notes_on_the_results": {"notes": ["Without the coupling, neither edge is a threefold level that lies clear of the other bands, so no split-off energy is given.", "Spins at the valence edge: the band's two branches lie 37 meV apart. The edge is a valley away from the k-points at which time reversal makes them meet, so it has no linear coefficient. Of such points the band comes nearest to the edge at the zone-boundary point k = (0.5, 0, 0.5), 28 meV lower, near which its branches part by 2αk, with α of 0.20 eV Å roughly along [2 0 −3] and next to nothing across it.", "Spins at the conduction edge: the band's two branches lie within 1 meV of each other. Near Γ they have no splitting that is linear in k, or one with a coefficient under 0.05 eV Å."]}, "run_times": {"this_property": ["r²SCAN+SOC single point with band energies (8 atoms, 4×4×4 k-mesh, with a search for the band edges over many further k-points): 19 s on 16 vCPUs (Intel Xeon)."]}}